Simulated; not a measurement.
{"property": "capture of carriers at a defect's level", "host": "α-Al₂O₃", "formula": "Al2O3", "space_group": "R-3c", "defect": "La on a site of Al next to Si on a site of Al", "symbol": "La_Al–Si_Al", "level": "(0/-1)", "method": "Every value is calculated by DFT, and not measured, in our plane-wave PAW DFT code. Each is under its method's name: the screened hybrid HSE06; DD-r²SCAN, which is r²SCAN with a share of 1/ε∞ = 0.322 of unscreened exact exchange; the middle-range hybrid HISS; or plain r²SCAN, whose gap is too narrow. The cell has 190 sites, on r²SCAN's lattice, with one mean-value k-point and smooth cutoffs centred on 510 eV (HSE06 and HISS) and 540 eV (DD-r²SCAN and r²SCAN). Each charge's start came from a search of many sites, shapes and spins in r²SCAN and HSE06, on an earlier build. HSE06 relaxed those starts. To find two states that a downhill path joins, one charge's structure is then given the other charge and relaxed. Each method relaxed both states at those spins, and followed each along the line through the minima, with closed shells kept unpolarised. Lower electronic states were searched for at both minima's structures, and not at the other points. The points take a looser SCF tolerance than the default, which moved a test's energy by under 0.2 meV. Where the carrier leaves its orbital on the defect, the difference of the two curves is extended as a straight line. Levels have Kumagai and Oba's correction (Phys. Rev. B 89, 195205), and count from that method's own band edges. The ions beyond the cell are added, as a second vibration that a point charge displaces, to the relaxation energies, Huang–Rhys factors, light, barriers and cross-sections. Cross-sections follow Alkauskas, Yan and Van de Walle (Phys. Rev. B 90, 075202), on each method's anharmonic curves. All take HSE06's electron–phonon coupling with the bands within 26 meV of the edge, uncorrected for the cell's charge, and a point charge's Sommerfeld factor at HSE06's harmonic mean mass. That analysis is by our own code. There is no spin–orbit coupling, dispersion term, vibrational entropy or narrowing of the gap by vibrations.", "lab_check": {"result": "This kind missed most of the marks that were set before it was compared with measurements. Only its levels passed. The figures are HSE06's, mostly for Si, Ge and GaN, and no gate oxide or silicon nitride was checked.", "levels": "Passed in HSE06 and DD-r²SCAN, and missed in the other two. 55 of 57 were found, and missed by 0.13 eV on average (10% of the gap), and by up to 0.67. DD-r²SCAN's missed by 0.13, HISS's by 0.18 and r²SCAN's by 0.28. Differences within a host missed by 0.14 eV, which is 90% of their mean size, though those over 0.2 eV had the right sign in 93% of pairs. The only three in oxides (Ga₂O₃ and ZnO) were all about 0.4 eV too shallow (34 to 71% of their depth). HSE06's gaps of GaN and AlN are 8% too narrow, and the other hybrids' 5 to 16% too wide. Oxides' gaps may be further off.", "relaxation_energies": "Missed. 20 were too large by 0.17 eV on average (53% of the measured mean), as an offset and not a factor, and the other hybrids' were larger still. In GaN about 0.07 eV of that comes from how the measured ones are defined. Changes within a host were good to 28%, and those over 0.1 eV had the right sign in 96% of pairs. Ten phonon energies were 37% too low, largely as they leave out the ions beyond the cell.", "light": "Missed. All 16 energies were too low, by 0.45 eV on average (17%; DD-r²SCAN's missed by 12% and HISS's by 11%) and by up to 1.3 in ZnO, though changes over 0.2 eV within a host all had the right sign. Ten widths in GaN were within 11% on average, but their order was unreliable.", "cross_sections": "Missed badly. 30 of 44 got a value. The 16 that release under three times their relaxation energy were off by a median factor of 10, and by up to 10⁵. The other 14 were off by a median factor of about 6,000, and by up to 10¹⁰ or more, nearly all too low, as were all 7 at attractive centres.", "barriers": "Missed. The cross-sections' own had a value for only 11, which missed by 0.02 eV on average, or as much as their size. Of the 16 classical barriers on the curves, 8 were under 0.1 eV, and the rest were 0.12 to 2.3 eV. So a high barrier or a small cross-section here doesn't show that the real capture is slow."}, "known_error": "A random sample, of 69 levels of 25 defects, was repeated in HSE06 in a cell about twice as large, at one k-point. In gaps over 2 eV the levels moved by 0.3% of the gap on average, the relaxation energies by 1.5% of their mean and the barriers by 5% of theirs. In narrower gaps those were 1.3%, 7% and 27%, the last mostly in a few cases. Cross-sections typically moved under twofold, but at worst by over 10⁵ (in Ge). By the later, fuller set of those repeats, about one in nine distances between the minima, and one in seven Huang–Rhys factors, moved by 10% or more. Searching 26 crossings in all coordinates changed their barriers by about 20% of their mean, and lowered 5 by over 0.1 eV. In a small cell, VASP's HSE06 repeated 172 sums of the two relaxation energies to 0.3% of their mean in the wider gaps, and to 0.5% in the narrower. In one more it ended in another electronic state, and was 55% higher. A barrier that rests on an extended curve is rough. Searching 61 defects again, with three times the random moves, found a lower state at 7 of their 183 stable charges (4%).", "definitions": "Q is the mass-weighted distance along the straight line from the higher charge's minimum (x = 0) to the lower's (x = 1). A charge's relaxation energy is its energy at the other's structure above its own minimum. Its phonon energy is from the cell's curvature along Q about that minimum, and its Huang–Rhys factor counts the phonons in its relaxation. A barrier on the curves is the least classical energy at which the two states meet, with the carrier at its band's edge. Tunnelling or a crossing off the line can make a real activation energy far lower, and a repulsive centre's field adds to it. Marcus's is (released − λ)²/4λ, for the mean relaxation energy λ, where the two are within twofold. A capture is inverted if it releases more than the final charge's relaxation energy. Light's energies are vertical ones, between the level and that band's edge. They're given where they lie in the gap and both charges keep the carrier on the defect, and don't show that it glows. A width is at half height, for a Gaussian. It takes one vibration along the line for all those in the cell, and so is narrower than they would give wherever soft and stiff ones both take part. A cross-section is for direct capture by many phonons alone, into one final structure, and is the coefficient over √(3kT/m), with the density-of-states mass. It leaves out capture through excited or hydrogen-like states, other vibrations, Auger capture and light, so a real one can be far larger. The carrier is taken to be in its band, though many oxides trap holes by themselves. A host's atom between the sites, with an empty site beside it, has sometimes just swung aside by about 1 Å, with its bonds whole. A small v is a vacancy.", "notes_with_values_in_HSE06_unless_they_name_another_method": ["Some of these results are doubtful; see the notes after them."], "band_gap_eV": {"HSE06": 8.11, "DD-r²SCAN": 10.15, "HISS": 9.45, "r²SCAN": 7.15}, "level_above_valence_band_eV": {"HSE06": 6.39, "DD-r²SCAN": 7.61, "HISS": 7.12, "r²SCAN": 5.72}, "distance_between_the_minima_u½Å": {"HSE06": 3.39, "DD-r²SCAN": 3.52, "HISS": 3.52, "r²SCAN": 3.22}, "longest_move_of_an_atom_Å": {"HSE06": 0.24, "DD-r²SCAN": 0.25, "HISS": 0.25, "r²SCAN": 0.22}, "part_of_each_relaxation_energy_from_ions_beyond_the_cell_eV": 0.39, "states": [{"charge": 0, "net_spin_μB": 1, "structure_in_HSE06": "One La lies 0.52 Å from a 6-fold site of Al, with 9 O at 2.09 to 2.97 Å. One Si lies 0.35 Å from a 6-fold site of Al, with 3 O at 1.69 to 1.71 Å. Those two atoms are 2.94 Å apart.", "relaxation_energy_eV": {"HSE06": 1.68, "DD-r²SCAN": 1.77, "HISS": 1.77, "r²SCAN": 1.63}, "phonon_energy_meV": {"HSE06": 31, "DD-r²SCAN": 31, "HISS": 31, "r²SCAN": 32}, "Huang_Rhys_factor": {"HSE06": 45.0, "DD-r²SCAN": 49.0, "HISS": 49.0, "r²SCAN": 43.0}}, {"charge": -1, "net_spin_μB": 0, "structure_in_HSE06": "One La lies 0.46 Å from a 6-fold site of Al, with 8 O at 2.07 to 3.01 Å and 1 Si at 2.68 Å. One Si lies 0.40 Å from a 6-fold site of Al, with 3 O at 1.74 to 1.78 Å. Those two atoms are 2.68 Å apart.", "relaxation_energy_eV": {"HSE06": 1.78, "DD-r²SCAN": 1.97, "HISS": 1.99, "r²SCAN": 1.66}, "phonon_energy_meV": {"HSE06": 34, "DD-r²SCAN": 35, "HISS": 35, "r²SCAN": 35}, "Huang_Rhys_factor": {"HSE06": 44.0, "DD-r²SCAN": 49.0, "HISS": 50.0, "r²SCAN": 40.0}}], "electron_capture": {"reaction": "La_Al–Si_Al(0) + e⁻ → La_Al–Si_Al(-1)", "centre": "neutral", "energy_released_eV": {"HSE06": 1.73, "DD-r²SCAN": 2.54, "HISS": 2.32, "r²SCAN": 1.43}, "barrier_on_the_curves_eV": {"HSE06": 0.0, "DD-r²SCAN": 0.05, "HISS": 0.01, "r²SCAN": 0.01}, "Marcus's_barrier_eV": {"HSE06": 0.0, "DD-r²SCAN": 0.06, "HISS": 0.03, "r²SCAN": 0.01}, "emitted_light_eV": {"DD-r²SCAN": 0.57, "HISS": 0.33}, "absorbed_light_that_frees_the_carrier_eV": {"HSE06": 3.41, "DD-r²SCAN": 4.31, "HISS": 4.1, "r²SCAN": 3.05}, "direct_multiphonon_cross_section_at_300_K_cm²": {"HSE06": 8.5e-14, "DD-r²SCAN": 3e-14, "HISS": 6.2e-14, "r²SCAN": 5.9e-14}, "its_range_among_the_hybrids_in_decades": 0.5, "in_HSE06": {"coupling_eV_per_u½Å": 0.088, "coupling_taken_at": "La_Al–Si_Al(-1)", "Sommerfeld_factor_at_300_K": 1.0, "coefficient_at_300_K_cm³_per_s": 1.6e-06, "cross_section_cm²": {"150 K": 1.4e-13, "450 K": 6.1e-14}, "its_activation_energy_near_300_K_eV": -0.02}}, "hole_capture": {"reaction": "La_Al–Si_Al(-1) + h⁺ → La_Al–Si_Al(0)", "centre": "attractive", "energy_released_eV": {"HSE06": 6.39, "DD-r²SCAN": 7.61, "HISS": 7.12, "r²SCAN": 5.72}, "barrier_on_the_curves_eV": {"HSE06": "over 2.5", "DD-r²SCAN": "over 2.5", "HISS": "over 2.5", "r²SCAN": "over 2.5"}, "Marcus's_barrier_eV": {"HSE06": "over 2.5", "DD-r²SCAN": "over 2.5", "HISS": "over 2.5", "r²SCAN": "over 2.5"}, "emitted_light_eV": {"HSE06": 4.7, "DD-r²SCAN": 5.84, "HISS": 5.35, "r²SCAN": 4.1}, "its_width_at_0_K_eV": {"HSE06": 0.66, "DD-r²SCAN": 0.67, "HISS": 0.67, "r²SCAN": 0.66}, "absorbed_light_that_frees_the_carrier_eV": {"DD-r²SCAN": 9.58, "HISS": 9.11}, "doubts_on_the_cross_section": "In HSE06 the capture releases over three times its relaxation energy, where one vibration gives far too little, and other routes usually take over. An attractive centre often captures much faster through its hydrogen-like states.", "direct_multiphonon_cross_section_at_300_K_cm²": {"HSE06": "under 1e-24", "DD-r²SCAN": "under 1e-24", "HISS": "under 1e-24", "r²SCAN": "under 1e-24"}, "in_HSE06": {"coupling_eV_per_u½Å": 0.055, "coupling_taken_at": "La_Al–Si_Al(0)", "Sommerfeld_factor_at_300_K": 15.0}}, "agreement_between_methods": {"the_level_lies": {"in the gap's upper half": "HSE06, DD-r²SCAN, HISS and r²SCAN"}, "the_lower_barrier_on_the_curves_is": {"the electron's": "HSE06, DD-r²SCAN, HISS and r²SCAN"}, "the_electron's_capture_is": {"not inverted": "HSE06 and r²SCAN", "inverted": "DD-r²SCAN and HISS"}, "the_hole's_capture_is": {"inverted": "HSE06, DD-r²SCAN, HISS and r²SCAN"}, "range_of_λ_among_the_hybrids_as_percent_of_its_mean": 8}, "atoms_in_HSE06": {"orbital_that_takes_the_carrier": "By Löwdin's projections at x = 0.5 and one k-point, which can make like atoms differ, it has 47% on Si1 (mostly s), 14% on La1 (mostly d), 7% on O4 (mostly p), 7% on O2 (mostly p) and 6% on O7 (mostly p), and 1% on the half of the atoms that is furthest from the defect.", "bonds_and_near_distances_that_change_most_Å_from_0_to_-1": ["O10–La1 2.968 → 3.238", "O11–La1 2.975 → 3.212", "O13–La1 3.218 → 3.365", "O9–La1 2.866 → 2.980", "O12–La1 3.124 → 3.227", "O6–La1 2.182 → 2.283"], "columns": "atom | place at x = 0, in Å from the defect's middle | move to x = 1, in Å | moments at x = 0 and 1, in μB | Bader charges likewise", "nearest_atoms": ["La1 | -0.01 -1.31 0.67 | 0.04 0.16 -0.15 | 0.06 0.00 | 2.09 1.99", "Si1 | 0.01 1.31 -0.67 | -0.02 -0.08 -0.04 | 0.42 0.00 | 2.52 1.94", "O1 | 0.88 2.65 -1.22 | 0.01 -0.02 -0.03 | 0.04 0.00 | -1.73 -1.74", "O2 | 0.75 -0.05 -1.41 | 0.05 -0.04 -0.18 | 0.09 0.00 | -1.70 -1.70", "O3 | -1.60 1.42 -1.24 | -0.06 0.02 -0.06 | 0.04 0.00 | -1.73 -1.75", "O4 | -1.09 0.40 1.21 | -0.02 -0.08 0.23 | 0.10 0.00 | -1.58 -1.60", "O5 | 2.10 -1.54 1.03 | 0.00 -0.02 0.03 | 0.00 0.00 | -1.64 -1.65", "O6 | -1.12 -3.15 1.03 | 0.02 0.09 0.01 | 0.00 0.00 | -1.64 -1.67", "O7 | 1.56 1.31 1.11 | 0.04 0.01 0.10 | 0.09 0.00 | -1.67 -1.68", "O8 | -0.75 2.74 1.06 | -0.04 -0.01 0.08 | 0.04 0.00 | -1.68 -1.69", "O9 | 0.90 -0.10 3.10 | 0.03 -0.01 0.06 | 0.00 0.00 | -1.71 -1.71", "O10 | -1.66 -1.36 3.14 | -0.06 -0.02 0.10 | 0.00 0.00 | -1.72 -1.72", "O11 | 0.72 -2.89 3.08 | 0.00 -0.02 0.04 | 0.00 0.00 | -1.72 -1.72", "O12 | -3.11 -1.57 1.01 | -0.03 0.00 0.01 | 0.00 0.00 | -1.72 -1.73", "O13 | 1.64 -4.05 0.99 | 0.00 -0.01 0.00 | 0.00 0.00 | -1.72 -1.73"]}, "curves_in_HSE06": {"columns": "x | Q in u½Å | the cell's energy in eV above its own minimum, of La_Al–Si_Al(0) | of La_Al–Si_Al(-1). Brackets mark a point that the curve leaves out, as one charge's electrons are changing their state there or before it, and a dash one that wasn't obtained.", "points": ["-1.49 | -5.04 | 2.428 | –", "-1.04 | -3.51 | 1.363 | (3.608)", "-0.68 | -2.29 | 0.599 | (2.930)", "-0.33 | -1.11 | 0.142 | (2.181)", "0.00 | 0.00 | 0.000 | 1.385", "0.25 | 0.85 | 0.081 | 0.822", "0.50 | 1.69 | 0.323 | 0.379", "0.75 | 2.54 | 0.725 | 0.098", "1.00 | 3.39 | 1.287 | 0.000", "1.30 | 4.41 | 2.184 | 0.150", "1.60 | 5.42 | 3.316 | 0.612", "1.90 | 6.43 | 4.707 | 1.412", "2.21 | 7.47 | 6.422 | 2.613"]}, "host_crystal": {"primitive_cell_Å": ["-4.7596 0.0000 0.0000", "2.3798 -4.1219 0.0000", "-2.3798 1.3740 4.3321"], "supercell_matrix": [[-2, -3, -1], [0, 2, -1], [3, 0, -1]], "nearest_image_Å": 12.7, "means_over_directions_in_r²SCAN": {"optical_permittivity": 3.1, "static_permittivity": 10.1, "mean_longitudinal_optical_phonon_meV": 108}, "masses_of_one_band_and_valley_in_HSE06": {"electron": {"density_of_states": 0.38, "harmonic_mean": 0.38}, "hole": {"density_of_states": 2.1, "harmonic_mean": 0.9}}}, "notes_on_the_results": {"notes_with_values_in_HSE06_unless_they_name_another_method": ["La_Al–Si_Al(0) is never the lowest charge (a negative U), by at least 0.61 eV: +1 and -1 are equal at 6.89 eV from the valence band's edge.", "This La_Al–Si_Al(-1) lies 0.10 eV above the lowest that was found at that charge, and so is metastable. The level between the two charges' lowest states is at 6.28 eV from the valence band's edge."]}, "run_times": ["HSE06 relaxation and search for lower electronic states in our DFT code, 4 runs (190 atoms): 20 to 26 s each on one H100.", "HSE06 in our DFT code: both charges' relaxations, the points of both curves, and the searches for lower electronic states (190 atoms): 161 s on one H100.", "HSE06 relaxation of the perfect supercell, and band edges in the primitive cell, in our DFT code (190 atoms): 22 s on one H200.", "HSE06 electron–phonon couplings with the band edges in our DFT code (190 atoms): 112 s on one H100.", "DD-r²SCAN in our DFT code: both charges' relaxations, the points of both curves, and the searches for lower electronic states (190 atoms): 212 s on one H100.", "DD-r²SCAN relaxation of the perfect supercell, and band edges in the primitive cell, in our DFT code (190 atoms): 14 s on one H200.", "HISS in our DFT code: both charges' relaxations, the points of both curves, and the searches for lower electronic states (190 atoms): 257 s on one H100.", "HISS relaxation of the perfect supercell, and band edges in the primitive cell, in our DFT code (190 atoms): 28 s on one H200.", "r²SCAN in our DFT code: both charges' relaxations, the points of both curves, and the searches for lower electronic states (190 atoms): 958 s on 32 vCPUs (Intel Xeon Platinum 8375C).", "r²SCAN relaxation of the perfect supercell, and band edges in the primitive cell, in our DFT code (190 atoms): 12 s on 32 vCPUs (AMD EPYC)."]}